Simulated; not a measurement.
{"material": "amorphous Zr₈₄Hf₁₀La₆ oxynitride with 8% N", "nominal_atomic_percent": {"Hf": 3.46, "La": 2.07, "N": 5.24, "O": 60.21, "Zr": 29.02}, "how_its_cells_were_made": "The learned potential PET-MAD-S 1.6 cooled 6 melts of about 100 atoms (starting temperature 3500 to 4200 K) at 81 to 760 K/ps, with its pressure corrected to DFT's, to 45% of their starting temperature, and then to 300 K in a few ps. VASP, in r²SCAN+rVV10 without spin, then relaxed each glass's atoms and volume at 0 K. Springs kept the hot anions from pairing. So fast a quench leaves more disorder than a real glass has, and the composition may really crystallise or unmix.", "cell": "Number 6 of 6. One cell's values scatter about the glass's.", "atoms_in_the_cell": {"Hf": 3, "La": 2, "N": 6, "O": 60, "Zr": 30}, "structure": {"method": "A learned potential's quench, last relaxed in r²SCAN+rVV10 by our DFT code.", "cubic_cell_side_angstrom": 11.005, "positions_angstrom": {"Hf": [[3.65, 5.43, 6.52], [6.7, 4.69, 1.26], [3.97, 6.73, 3.01]], "La": [[8.26, 8.13, 10.51], [3.12, 4.17, 0.65]], "N": [[10.7, 8.85, 5.86], [10.27, 5.53, 4.03], [6.99, 3.74, 8.5], [9.72, 1.27, 0.32], [4.95, 7.55, 9.48], [1.29, 1.4, 7.98]], "O": [[8.93, 2.38, 3.26], [8.12, 5.93, 5.87], [7.96, 6.45, 8.51], [7.81, 10.44, 9.52], [5.28, 4.26, 10.67], [3.94, 2.42, 2.16], [5.07, 1.46, 4.49], [10.05, 7.92, 8.85], [1.89, 4.21, 7.41], [1.27, 5.47, 1.33], [10.85, 0.13, 3.11], [4.56, 10.42, 2.89], [3.96, 3.56, 5.72], [5.0, 5.66, 1.74], [6.63, 0.76, 2.0], [5.43, 8.07, 3.63], [7.37, 5.78, 10.68], [7.77, 10.61, 3.97], [3.22, 10.69, 0.34], [4.82, 5.74, 4.72], [1.9, 5.53, 5.27], [7.2, 5.86, 3.46], [6.46, 3.33, 2.84], [1.12, 3.17, 5.0], [7.86, 3.14, 0.2], [8.71, 4.75, 1.97], [10.41, 10.54, 8.18], [1.81, 7.05, 3.33], [10.77, 8.96, 0.22], [5.78, 1.35, 10.53], [10.04, 6.74, 0.87], [7.55, 1.04, 6.29], [8.53, 10.14, 1.24], [2.02, 9.66, 7.98], [8.94, 1.7, 8.43], [0.42, 3.04, 2.45], [10.45, 3.56, 10.29], [5.8, 9.64, 0.67], [2.31, 0.81, 5.42], [10.23, 0.45, 5.55], [7.99, 8.92, 6.85], [1.95, 7.96, 10.39], [4.05, 1.64, 7.93], [4.39, 4.64, 8.25], [3.16, 4.67, 3.06], [0.05, 6.49, 6.75], [7.0, 3.35, 5.25], [9.66, 4.29, 7.81], [8.19, 8.18, 4.14], [4.2, 10.03, 9.11], [0.88, 0.07, 10.31], [2.79, 7.3, 6.84], [5.43, 6.79, 6.95], [2.27, 9.36, 5.13], [3.32, 2.24, 10.38], [7.49, 7.75, 1.64], [3.28, 7.86, 1.5], [9.66, 3.23, 5.55], [4.91, 9.66, 6.17], [10.56, 8.48, 2.82]], "Zr": [[10.51, 10.65, 1.2], [3.91, 10.6, 4.76], [5.93, 5.91, 8.9], [8.43, 10.72, 7.62], [4.62, 0.79, 1.26], [1.28, 7.56, 5.33], [8.44, 4.39, 4.11], [2.83, 0.52, 9.37], [7.05, 1.48, 4.08], [9.09, 6.89, 2.62], [0.91, 10.58, 6.49], [9.66, 9.66, 4.31], [4.18, 8.55, 7.7], [1.0, 7.46, 1.26], [10.72, 1.55, 9.32], [5.18, 2.83, 9.21], [1.12, 4.87, 3.4], [0.18, 4.55, 6.4], [9.22, 7.3, 7.07], [9.82, 3.17, 1.16], [4.11, 8.8, 10.9], [10.73, 1.93, 4.19], [0.58, 9.05, 9.36], [8.6, 4.51, 9.53], [4.68, 3.5, 3.84], [2.58, 2.4, 6.71], [8.1, 2.94, 6.94], [7.67, 0.75, 0.14], [6.68, 9.43, 2.52], [6.57, 6.99, 5.08]]}}, "density": {"method": "The volume that VASP's r²SCAN+rVV10 gave after the learned potential's quench.", "known_error": "It was 4% from the measured density (root mean square) in 45 oxide glasses and dense films.", "g_per_cm3": 5.72}, "thermal_conductivity": {"method": "Calculated by the harmonic theory of Allen and Feldman, in r²SCAN+rVV10 without spin, by our plane-wave PAW DFT code. That relaxed the cell's atoms again at its volume, to 0.003 eV/Å, and found its force constants by perturbation theory, at 500 eV and Γ. They were interpolated to 4×4×4 wavevectors, with the long-ranged forces of the Born charges. A mode's diffusivity sums its couplings to the others by the heat flux, and we gave that sum's delta function a Gaussian's standard deviation of 1.1 meV, which is four spacings of the lower half of the modes. The modes have Bose–Einstein statistics, and the structure is frozen at every temperature. Anharmonicity, the long free paths of sound waves, any electrons' heat and a film's interfaces are left out.", "known_error": "It usually reads low, and it failed its check on films. For about 55 bulk oxide glasses at room temperature, it gave a median 0.8 of the measured value, and 0.65 to 1.1 for eight in ten. About a quarter of those were measured as diffusivities, which we multiplied by our own heat capacities. For 19 oxide and nitride films the median was 0.8 too, but that range was 0.5 to 1.6, and it predicted the changes between one laboratory's films no better than assuming none. In–Zn and In–Ga–Zn oxides read 0.45 to 0.75, and no oxide of Hf or Zr could be checked. Other temperatures are nearly unchecked, and the cold values can be much lower still, as Si₃N₄'s was at 100 K.", "at_300_k_w_per_m_k": 0.907, "along_x_y_and_z_at_300_k_w_per_m_k": [0.792, 0.989, 0.941], "by_temperature_w_per_m_k": {"100 K": 0.433, "150 K": 0.617, "200 K": 0.75, "250 K": 0.842, "300 K": 0.907, "400 K": 0.987, "500 K": 1.03, "600 K": 1.06}}, "dielectric_response": {"method": "Perturbation theory in r²SCAN+rVV10 by our DFT code, on a shifted 2×2×2 mesh, with the ions' part from the harmonic modes at Γ. One soft mode can dominate that part in a cell.", "known_error": "These weren't themselves checked against measurements. In 356 oxide cells both constants were a median 2% above those of a method in VASP, whose static constant erred by about 25% against measured oxides. That one was 1.6 to 1.8 times too high for five of nine films with much La or Zr, and only 0.4 to 0.6 of the four highest measured constants, those of Nb₂O₅, SrTa₂O₆, LaLuO₃ and a bismuth borate.", "electronic_dielectric_constant": 4.83, "static_dielectric_constant": 22.8, "mean_born_charges_e": {"Hf": 5.23, "La": 4.27, "N": -3.29, "O": -2.59, "Zr": 5.02}}, "notes_on_the_results": {"remarks": ["3 of the 6 melts showed Bragg peaks at first, and ended amorphous only when cooled again, faster."]}, "run_times": ["r²SCAN+rVV10 relaxation, perturbation theory with a field and Allen–Feldman sums in our DFT code (101 atoms): 633 s on 16 vCPUs (AMD EPYC)."]}